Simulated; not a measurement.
{"material": "P-62m TaN(10-11) on Pm-3m TiRe(110)", "family": "joints between two conductors", "design": {"substrate": "TiRe", "film": "TaN", "fit": 1}, "method": "One abrupt interface between two stoichiometric slabs in vacuum, at 0 K, with the film strained to the substrate. Indices are on the axes of each space group's standard setting. Each crystal was relaxed beforehand in r²SCAN+rVV10 in VASP. The learned potential PET-MAD ranked its faces and endings, and with D3 chose the arrangement, and but for magnetic metals and some other magnets set the film's thinning and inner displacements and each slab's far face, which DFT holds as they are. r²SCAN+rVV10 in our DFT code (PAW, 480 eV, dipole correction) relaxed up to 6 Å on each side of the interface, and the same atoms of each slab alone, for up to three pairs of endings. The values are those of the pair with the highest work of separation less the cost of its two cuts, which is the potential's less what the bare slabs gain in DFT.", "check_against_measurements": {"summary": "The works were compared with published values for 30 pairs. The 6 pairs of solid elements, whose values rest on estimated surface energies, were 0.27 J/m² off (root mean square), but the 24 of a metal on a carbide, nitride or boride, mostly measured as liquid drops and then raised by 28% (the median by which the solid metals' calculated surface energies exceed their liquids' measured surface tensions), were 1.3 J/m² too high on average, and their differences hardly beat predicting none (1.15 against 1.26 J/m²). The work functions of 41 faces, nearly all of elements, were 0.31 eV off, and 0.11 eV too low on average. Works between other compounds, and the distance, are unchecked. About a fifth of the library was added after this comparison: most of its magnets, ordered alloys and semimetals, every crystal of over 24 atoms, and those with Pr, Nd or a noble gas.", "properties": {"work of separation": {"bar": "missed, with an error in a change of 1.18 J/m², against a bar of 0.45 and 1.44 for predicting no change", "least_change_taken_as_resolved": "1.45 J/m²"}, "contact potential": {"bar": "missed, with an error in a change of 0.41 eV, against a bar of 0.30 and 0.82 for predicting no change", "least_change_taken_as_resolved": "0.45 eV"}}}, "warnings": ["Nothing tests how far the two crystals would react in time, or whether this interface could be grown. Other faces, endings or oxygen contents can give very different values."], "substrate": {"formula": "TiRe", "space_group": "Pm-3m", "lattice_lengths_A": [3.097, 3.097, 3.097], "face": "(110)", "cells_in_the_ending": 1, "outer_planes_before_relaxing": "TiRe, TiRe at 2.2 Å", "on_the_relaxed_bare_face": "each element's outermost atom lies at a depth of 0.0 Å for Re and 0.0 Å for Ti", "bare_work_function_eV": 4.79}, "film": {"formula": "TaN", "space_group": "P-62m", "lattice_lengths_A": [5.193, 5.193, 2.905], "face": "(10-11)", "cells_in_the_ending": 1, "outer_planes_before_relaxing": "N, Ta at 0.6 Å, TaN at 1.0 Å, Ta at 1.4 Å", "on_the_relaxed_bare_face": "each element's outermost atom lies at a depth of 0.0 Å for N and 0.6 Å for Ta", "note": "The lattice lengths are the unstrained crystal's, and the bare levels the strained film's.", "bare_work_function_eV": 4.11}, "fit": "3 cells of TaN(10-11) on 6 of TiRe(110), with [1-10-1] along [2-21], in 81.4 Å² and 162 atoms; the film is strained by +0.2% and −2.6% in the plane and +0.9% along its normal", "values": {"work_of_separation_J_per_m2": 4.2, "shortest_distance_across_A": 2.0, "contact_potential_eV": -0.68}, "standard_errors": {}, "definitions": {"work_of_separation_J_per_m2": "The energy to part the interface into two relaxed slabs, with the film still strained.", "shortest_distance_across_A": "The shortest distance between an atom of the substrate and one of the film.", "contact_potential_eV": "The film's work function less the substrate's, on the bare faces that join."}, "search": ["the learned potential PET-MAD, with D3's dispersion, relaxed 32 placings, and has a work of separation of 4.76 J/m² for this one", "TiRe ends, before relaxing and in one cell of its face, in TiRe, TiRe at 2.2 Å", "TaN ends, before relaxing and in one cell of its face, in N, Ta at 0.6 Å, TaN at 1.0 Å, Ta at 1.4 Å"], "other_endings": [], "bonding": "shortest distance across 2.00 Å (N–Re, the film's atom first); contacts within 1.17 times their covalent radii and 0.7 Å of both atoms' shortest: N–Re 6.1 per nm² at 2.00–2.24 Å, N–Ti 7.4 per nm² at 2.03–2.67 Å, Ta–Re 9.8 per nm² at 2.54–3.34 Å, Ta–Ti 6.1 per nm² at 2.56–3.04 Å", "structure": {"cell_A": [[3.097, 8.759, 0.0], [-9.291, 0.0, 0.0], [0.0, 0.0, 38.4]], "symbols": "Ti Re Ti Re Ti Re Ti Re Ti Re Ti Re Ti Re Ti Re Ti Re Ti Re Ti Re Ti Re Ti Re Ti Re Ti Re Ti Re Ti Re Ti Re Ti Re Ti Re Ti Re Ti Re Ti Re Ti Re Ti Re Ti Re Ti Re Ti Re Ti Re Ti Re Ti Re Ti Re Ti Re Ti Re Ti Re Ti Re N Ta Ta N Ta N N Ta Ta N Ta N N Ta Ta N Ta N N Ta Ta N Ta N N Ta Ta N Ta N N Ta Ta N Ta N N Ta Ta N Ta N N Ta Ta N Ta N N Ta Ta N Ta N N Ta Ta N Ta N N Ta Ta N Ta N N Ta Ta N Ta N N Ta Ta N Ta N N Ta Ta N Ta N N Ta Ta N Ta N", "substrate_atoms": 72, "positions_from_the_learned_potential_A": [[-6.19, 2.19, 7.09], [-1.55, 8.75, 7.17], [-3.09, 8.76, 9.28], [-4.64, 2.19, 9.22], [-6.19, 2.19, 11.43], [-1.55, 8.76, 11.44], [-3.09, 8.74, 13.62], [-4.64, 2.19, 13.61], [-6.15, 2.17, 15.7], [-4.64, 0.0, 15.87], [-6.28, 0.02, 17.89], [-4.71, 2.23, 18.09], [-6.19, 6.57, 7.09], [-4.64, 4.37, 7.17], [-6.19, 4.38, 9.28], [-4.64, 6.57, 9.22], [-6.19, 6.57, 11.43], [-4.64, 4.38, 11.44], [-6.19, 4.39, 13.62], [-4.64, 6.58, 13.64], [-6.2, 6.56, 15.81], [-4.62, 4.4, 15.8], [-6.05, 4.27, 17.89], [-4.64, 6.51, 18.46], [-3.1, 2.19, 7.09], [1.55, 8.75, 7.17], [0.0, 8.76, 9.28], [-1.55, 2.19, 9.22], [-3.1, 2.19, 11.43], [1.55, 8.76, 11.44], [-0.0, 8.75, 13.64], [-1.57, 2.19, 13.59], [-3.1, 2.18, 15.77], [1.53, 8.74, 15.87], [-3.18, 0.18, 18.14], [-1.46, 2.2, 17.91], [-3.1, 6.57, 7.09], [-1.55, 4.37, 7.17], [-3.09, 4.38, 9.28], [-1.55, 6.57, 9.22], [-3.1, 6.57, 11.43], [-1.55, 4.38, 11.44], [-3.1, 4.4, 13.62], [-1.55, 6.57, 13.64], [-3.1, 6.59, 15.85], [-1.49, 4.41, 15.79], [-2.9, 4.36, 17.77], [-1.47, 6.66, 18.14], [0.0, 2.19, 7.09], [-4.64, 8.75, 7.17], [-6.19, 8.76, 9.28], [-7.74, 2.19, 9.22], [-0.0, 2.19, 11.43], [-4.64, 8.76, 11.44], [3.09, 8.74, 13.62], [-7.74, 2.19, 13.58], [-0.04, 2.18, 15.67], [-4.7, 8.72, 15.81], [-0.08, 0.01, 18.1], [-7.84, 2.18, 17.66], [0.0, 6.57, 7.09], [-7.74, 4.37, 7.17], [0.0, 4.38, 9.28], [1.55, 6.57, 9.22], [-0.0, 6.57, 11.43], [-7.74, 4.38, 11.44], [0.01, 4.4, 13.62], [1.54, 6.57, 13.63], [-0.03, 6.6, 15.83], [1.54, 4.41, 15.83], [0.12, 4.39, 18.21], [1.61, 6.53, 17.91], [-7.51, 3.3, 31.31], [-7.33, 1.44, 30.7], [-5.01, 6.92, 30.42], [-6.73, 5.92, 30.5], [-0.85, 1.04, 30.01], [-5.16, 8.74, 29.45], [-6.66, 2.14, 28.91], [-6.4, 0.09, 28.36], [0.96, 2.83, 27.97], [-0.66, 1.65, 27.95], [-6.11, 8.44, 27.55], [-4.26, 7.51, 26.98], [-6.79, 6.72, 26.46], [-1.39, 1.74, 25.9], [-7.4, 1.54, 25.49], [-9.04, 0.4, 25.49], [-5.21, 7.17, 25.08], [-7.49, 3.31, 24.53], [-5.91, 5.46, 23.98], [-0.46, 0.48, 23.43], [-6.5, 0.3, 23.04], [-5.01, 7.9, 23.04], [0.85, 2.97, 22.6], [-6.58, 2.06, 22.07], [0.13, 1.29, 21.47], [-5.67, 7.99, 20.99], [-6.73, 4.96, 20.5], [1.0, 3.71, 20.57], [-7.5, 1.75, 20.12], [-6.55, 6.87, 19.51], [-2.35, 0.38, 31.31], [0.93, 7.28, 30.7], [0.15, 4.0, 30.42], [-1.57, 3.0, 30.5], [-1.88, 6.88, 30.01], [0.0, 5.82, 29.45], [1.6, 7.98, 28.91], [1.86, 5.93, 28.36], [-0.07, 8.67, 27.97], [-1.69, 7.49, 27.95], [-0.94, 5.52, 27.55], [0.9, 4.59, 26.98], [-1.63, 3.8, 26.46], [-2.42, 7.58, 25.9], [0.86, 7.38, 25.49], [-0.78, 6.24, 25.49], [-0.05, 4.24, 25.08], [-2.32, 0.39, 24.54], [-0.74, 2.53, 23.98], [-1.52, 6.29, 23.46], [1.74, 6.11, 23.0], [0.11, 4.94, 23.04], [-3.26, 0.02, 22.64], [1.72, 7.91, 22.09], [-0.89, 7.05, 21.6], [-0.65, 4.96, 20.99], [-1.59, 1.88, 20.47], [-3.12, 0.6, 20.58], [0.74, 7.35, 20.27], [-1.64, 3.77, 19.46], [-3.39, 6.22, 31.31], [-3.2, 4.36, 30.7], [-3.98, 1.08, 30.42], [-5.7, 0.08, 30.5], [-6.01, 3.96, 30.01], [-4.13, 2.9, 29.45], [-2.53, 5.06, 28.91], [-2.27, 3.01, 28.36], [-4.2, 5.75, 27.97], [-5.82, 4.57, 27.95], [-5.07, 2.6, 27.55], [-3.23, 1.67, 26.98], [-5.76, 0.88, 26.46], [-6.55, 4.66, 25.9], [-3.27, 4.46, 25.49], [-4.91, 3.32, 25.49], [-4.18, 1.32, 25.08], [-3.37, 6.23, 24.53], [-1.77, 8.36, 24.0], [-5.64, 3.39, 23.43], [-2.4, 3.18, 23.03], [-4.01, 2.01, 23.05], [-4.33, 5.89, 22.62], [-2.5, 4.96, 22.09], [-5.08, 4.19, 21.52], [-4.7, 2.03, 20.98], [-2.42, 7.74, 20.44], [-4.1, 6.6, 20.56], [-3.47, 4.57, 20.25], [-5.63, 0.89, 19.57]], "relaxed_positions_A": [[-6.19, 2.19, 7.09], [-1.55, 8.75, 7.17], [-3.09, 8.76, 9.28], [-4.64, 2.19, 9.22], [-6.19, 2.19, 11.43], [-1.55, 8.76, 11.44], [-3.09, 8.74, 13.64], [-4.63, 2.19, 13.61], [-6.14, 2.17, 15.73], [-4.65, 0.0, 15.88], [-6.28, 0.0, 17.94], [-4.7, 2.22, 18.16], [-6.19, 6.57, 7.09], [-4.64, 4.37, 7.17], [-6.19, 4.38, 9.28], [-4.64, 6.57, 9.22], [-6.19, 6.57, 11.43], [-4.64, 4.38, 11.44], [-6.19, 4.39, 13.62], [-4.64, 6.57, 13.63], [-6.19, 6.55, 15.82], [-4.62, 4.38, 15.84], [-6.05, 4.24, 17.93], [-4.69, 6.48, 18.51], [-3.1, 2.19, 7.09], [1.55, 8.75, 7.17], [0.0, 8.76, 9.28], [-1.55, 2.19, 9.22], [-3.1, 2.19, 11.43], [1.55, 8.76, 11.44], [0.0, 8.75, 13.64], [-1.56, 2.19, 13.62], [-3.1, 2.17, 15.79], [1.55, 8.73, 15.9], [-3.18, 0.12, 18.06], [-1.4, 2.18, 17.94], [-3.1, 6.57, 7.09], [-1.55, 4.37, 7.17], [-3.09, 4.38, 9.28], [-1.55, 6.57, 9.22], [-3.1, 6.57, 11.43], [-1.55, 4.38, 11.44], [-3.1, 4.4, 13.63], [-1.56, 6.57, 13.65], [-3.1, 6.57, 15.88], [-1.49, 4.4, 15.82], [-2.89, 4.32, 17.8], [-1.48, 6.63, 18.21], [0.0, 2.19, 7.09], [-4.64, 8.75, 7.17], [-6.19, 8.76, 9.28], [-7.74, 2.19, 9.22], [-0.0, 2.19, 11.43], [-4.64, 8.76, 11.44], [3.09, 8.73, 13.64], [-7.73, 2.18, 13.59], [-0.04, 2.16, 15.7], [-4.69, 8.72, 15.86], [-0.1, -0.02, 18.15], [-7.85, 2.19, 17.65], [0.0, 6.57, 7.09], [-7.74, 4.37, 7.17], [0.0, 4.38, 9.28], [1.55, 6.57, 9.22], [-0.0, 6.57, 11.43], [-7.74, 4.38, 11.44], [0.01, 4.39, 13.62], [1.54, 6.56, 13.63], [-0.02, 6.59, 15.84], [1.55, 4.4, 15.87], [0.12, 4.44, 18.28], [1.6, 6.52, 17.96], [-7.53, 3.34, 31.35], [-7.34, 1.47, 30.74], [-5.02, 6.96, 30.46], [-6.74, 5.95, 30.54], [-0.86, 1.07, 30.06], [-5.17, 8.78, 29.49], [-6.67, 2.17, 28.95], [-6.41, 0.12, 28.4], [0.95, 2.86, 28.01], [-0.67, 1.69, 28.0], [-6.12, 8.47, 27.59], [-4.27, 7.54, 27.02], [-6.81, 6.75, 26.5], [-1.4, 1.77, 25.94], [-7.41, 1.58, 25.53], [-9.05, 0.43, 25.53], [-5.23, 7.2, 25.12], [-7.49, 3.35, 24.56], [-5.91, 5.48, 24.03], [-0.47, 0.52, 23.48], [-6.5, 0.32, 23.07], [-5.04, 7.91, 23.09], [0.84, 3.02, 22.63], [-6.59, 2.1, 22.1], [0.13, 1.32, 21.55], [-5.68, 8.02, 21.04], [-6.72, 4.98, 20.55], [0.98, 3.74, 20.61], [-7.53, 1.76, 20.14], [-6.56, 6.89, 19.57], [-2.37, 0.42, 31.35], [0.92, 7.31, 30.74], [0.14, 4.04, 30.46], [-1.58, 3.03, 30.54], [-1.9, 6.91, 30.06], [-0.01, 5.86, 29.49], [1.58, 8.01, 28.95], [1.84, 5.96, 28.4], [-0.08, 8.7, 28.01], [-1.71, 7.53, 28.0], [-0.96, 5.55, 27.59], [0.89, 4.62, 27.02], [-1.65, 3.83, 26.5], [-2.43, 7.61, 25.94], [0.84, 7.41, 25.53], [-0.79, 6.27, 25.53], [-0.06, 4.27, 25.12], [-2.32, 0.43, 24.57], [-0.74, 2.56, 24.03], [-1.52, 6.32, 23.49], [1.73, 6.15, 23.06], [0.09, 4.97, 23.08], [-3.27, 0.06, 22.68], [1.72, 7.95, 22.13], [-0.88, 7.08, 21.63], [-0.66, 5.01, 21.01], [-1.58, 1.9, 20.53], [-3.15, 0.67, 20.66], [0.75, 7.45, 20.28], [-1.65, 3.76, 19.52], [-3.4, 6.26, 31.35], [-3.21, 4.39, 30.74], [-3.99, 1.12, 30.46], [-5.71, 0.11, 30.54], [-6.03, 3.99, 30.06], [-4.14, 2.94, 29.49], [-2.54, 5.09, 28.95], [-2.29, 3.04, 28.4], [-4.21, 5.78, 28.01], [-5.84, 4.61, 28.0], [-5.09, 2.63, 27.59], [-3.24, 1.7, 27.02], [-5.77, 0.91, 26.5], [-6.56, 4.69, 25.94], [-3.28, 4.5, 25.53], [-4.92, 3.35, 25.53], [-4.19, 1.35, 25.12], [-3.37, 6.27, 24.57], [-1.77, 8.39, 24.05], [-5.65, 3.42, 23.47], [-2.4, 3.21, 23.07], [-4.03, 2.04, 23.1], [-4.33, 5.92, 22.66], [-2.48, 4.99, 22.12], [-5.08, 4.21, 21.58], [-4.72, 2.07, 21.03], [-2.45, 7.76, 20.53], [-4.12, 6.63, 20.61], [-3.48, 4.61, 20.28], [-5.65, 0.92, 19.64]], "largest_force_eV_per_A": 0.073}, "run_times": ["structure search with the learned potential PET-MAD and D3 (162 atoms): 377 s on 16 vCPUs (AMD EPYC).", "r²SCAN+rVV10 relaxation of a slab in our DFT code, 3 runs (72 to 162 atoms): 77 to 337 s each on 16 vCPUs (AMD EPYC, Intel Xeon).", "r²SCAN+rVV10 single point of a slab in our DFT code (162 atoms): 245 s on 60 vCPUs (Intel Xeon).", "r²SCAN+rVV10 single point of a slab in our DFT code, 2 runs (72 to 90 atoms): 40 to 169 s each on 16 vCPUs (Intel Xeon)."]}